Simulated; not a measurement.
{"material": "amorphous B₁O₁.₀₉N₀.₂₇ on monolayer MoSe₂", "family": "amorphous insulators on monolayer channels", "design": {"channel": "MoSe2", "host": "B", "guest": null, "share": 0.4, "nitrogen": 0.2}, "what": "one periodic stack of amorphous B₁O₁.₀₉N₀.₂₇ and monolayer MoSe₂, with two interfaces", "formula": "Mo12B67H8N19O76Se24", "method": "A stack is periodic, with one perfect trigonal prismatic sheet of 12 formula units between the two faces of a film of the insulator. The film was melted and quenched alone by the learned potential PET-MAD, with every mass set to 25 u, and four hydrogens on each face, which extra anions balance (two H₂O in an oxide). Restraints kept it within 21 Å, the anions apart, and each hydrogen on an anion near its face. That potential, with D3's dispersion, laid the sheet on the film and set the stack's height. Then r²SCAN+rVV10 relaxed its atoms for up to about eight steps at Γ, and r²SCAN at one other k-point lined up the sheet and the film's middle by the potentials at their atoms. The insulator's edges are medians over 6 cells of the glass alone, which PET-MAD quenched and r²SCAN relaxed. They are from PBE0 with 1/ε∞ of exact exchange, in one snapshot of PET-MAD's zero-point and 300 K vibrations. The sheet is cut from the 2H crystal, as r²SCAN+rVV10 relaxes that. Its edges are the free sheet's in HSE06, each moved as spin–orbit coupling moves r²SCAN's. The code is our DFT code, but for the crystal, the spin–orbit shifts and the glass's ε∞, which are VASP's.", "check_against_measurements": {"summary": "This method failed its check, against 20 barriers for holes by photoemission on MoS₂ and WS₂ of one or more layers. A change of insulator was 1.31 eV off (root mean square), where 0.5 was allowed and predicting no change gives 1.28. The values were 1.0 eV off, and the worst, one each of TiO₂ and ZnO, 2.5 eV. Three changes of channel on silica were 0.95 eV off, against 0.57. Six conduction edges by internal photoemission were from 0.4 eV too low to 1.4 eV too high. These figures are from before hydrogen was tethered to the anions in the melt. The channel's gap, which the barrier for electrons subtracts, is unchecked, as are the density, the permittivity and the bonds.", "properties": {}}, "caveats": ["The barriers rest on the dipoles of the film's faces, which the potential and the assumed amount of hydrogen set, and the standard errors leave that out. The potential feels no long-range field, and nothing keeps a film unpolarised. So a stack's barriers are for the film's middle, between faces whose own can differ by 2 eV. An insulator that is grown on a sheet may meet it quite differently, and its screening of the sheet's gap isn't included.", "A stack has a gap if r²SCAN gives it over 0.3 eV at its one k-point. The others are averaged in, and the mean is unsound if they are the majority.", "By our own rule, a cell is partly crystallised if its cations' strongest Bragg peak is over half a perfect crystal's. Glassy ones have 0.15 to 0.4 of it, and some lie between.", "The hybrid's gaps of these glasses can miss those of real films by about 2 eV either way. Silica's is 9.9 eV against a measured 8.9 (Afanas'ev and Stesmans, 2000).", "The quick quench leaves defects in some films, such as molecules of water, or silicon with under four anions."], "this_stack": {"electron_barrier_ev": 3.071, "hole_barrier_ev": 3.495, "r2scan_gap_at_one_k_point_ev": 1.629}, "mean_of_all_stacks": {"electron_barrier_ev": 2.953, "hole_barrier_ev": 3.617, "percent_with_a_gap": 81.25}, "partly_crystallised": false, "strongest_bragg_peak_of_the_cations": 0.128, "closest_pair_across_without_hydrogen": {"atoms": "Se–B", "angstrom": 3.02}, "hydrogens_on_no_anion": 0, "oxygens_with_two_or_more_hydrogens": 0, "quench_ps": 14.7, "structure_from_learned_potential": {"lattice_angstrom": [[11.46, 0.0, 0.0], [-5.73, 9.924, 0.0], [0.0, 0.0, 29.414]], "sites_fractional": [["Mo", 0.1523, 0.6529, 0.0522], ["Se", 0.8177, 0.3195, 0.9958], ["Se", 0.8188, 0.3203, 0.1085], ["Mo", 0.3183, 0.987, 0.0525], ["Se", 0.9853, 0.6535, 0.9966], ["Se", 0.9852, 0.6526, 0.1081], ["Mo", 0.1513, 0.1544, 0.0522], ["Se", 0.8188, 0.8212, 0.9963], ["Se", 0.8181, 0.82, 0.1088], ["Mo", 0.3183, 0.4863, 0.0518], ["Se", 0.9843, 0.1529, 0.996], ["Se", 0.9854, 0.1548, 0.1088], ["Mo", 0.4854, 0.82, 0.0526], ["Se", 0.1514, 0.4864, 0.9955], ["Se", 0.1522, 0.4867, 0.1082], ["Mo", 0.4845, 0.3201, 0.0524], ["Se", 0.1513, 0.9873, 0.9965], ["Se", 0.1513, 0.9875, 0.1083], ["Mo", 0.6519, 0.6532, 0.0522], ["Se", 0.3184, 0.3195, 0.9957], ["Se", 0.3181, 0.3209, 0.1085], ["Mo", 0.8189, 0.9876, 0.0528], ["Se", 0.4855, 0.6539, 0.9959], ["Se", 0.4849, 0.6524, 0.1079], ["Mo", 0.6516, 0.1538, 0.0525], ["Se", 0.3186, 0.8201, 0.9964], ["Se", 0.3184, 0.8199, 0.1086], ["Mo", 0.8176, 0.4857, 0.0522], ["Se", 0.4844, 0.1535, 0.9961], ["Se", 0.4846, 0.1534, 0.1086], ["Mo", 0.9847, 0.8203, 0.0525], ["Se", 0.6506, 0.4857, 0.9961], ["Se", 0.6517, 0.4869, 0.1085], ["Mo", 0.9849, 0.3199, 0.052], ["Se", 0.6523, 0.9871, 0.9967], ["Se", 0.6513, 0.987, 0.1089], ["O", 0.1398, 0.4445, 0.8594], ["B", 0.6414, 0.7107, 0.4312], ["B", 0.7697, 0.3483, 0.7083], ["O", 0.323, 0.5632, 0.4202], ["O", 0.0439, 0.5367, 0.3612], ["B", 0.692, 0.6312, 0.269], ["B", 0.3334, 0.0331, 0.4674], ["O", 0.7124, 0.0542, 0.8839], ["B", 0.1051, 0.7944, 0.5733], ["B", 0.1658, 0.771, 0.6544], ["B", 0.1026, 0.1044, 0.3264], ["B", 0.8441, 0.1147, 0.8708], ["O", 0.8942, 0.0396, 0.8535], ["B", 0.2192, 0.9764, 0.3274], ["O", 0.1182, 0.3222, 0.4857], ["N", 0.9712, 0.7963, 0.4827], ["N", 0.4763, 0.9754, 0.8921], ["B", 0.1088, 0.8644, 0.4926], ["O", 0.1624, 0.9293, 0.746], ["O", 0.7453, 0.7167, 0.2331], ["O", 0.8931, 0.2755, 0.4813], ["O", 0.4837, 0.5702, 0.3435], ["B", 0.3851, 0.196, 0.8252], ["B", 0.2211, 0.8566, 0.7321], ["O", 0.6092, 0.1421, 0.8347], ["O", 0.1897, 0.72, 0.2218], ["O", 0.2804, 0.9373, 0.3608], ["O", 0.2748, 0.6232, 0.6076], ["O", 0.1411, 0.1209, 0.7602], ["B", 0.9875, 0.4708, 0.4016], ["B", 0.9299, 0.6467, 0.8922], ["O", 0.4201, 0.1575, 0.2274], ["N", 0.3071, 0.9939, 0.289], ["B", 0.3808, 0.4638, 0.5258], ["O", 0.7862, 0.1844, 0.3998], ["O", 0.0428, 0.7655, 0.8843], ["B", 0.7587, 0.7023, 0.8755], ["O", 0.043, 0.4938, 0.7368], ["B", 0.6321, 0.4312, 0.5864], ["N", 0.2654, 0.4534, 0.3088], ["N", 0.3984, 0.5062, 0.7319], ["O", 0.4645, 0.7416, 0.2072], ["B", 0.3043, 0.2201, 0.4989], ["O", 0.8449, 0.8171, 0.8535], ["O", 0.11, 0.9901, 0.3314], ["O", 0.1639, 0.8637, 0.5349], ["B", 0.8521, 0.1399, 0.483], ["O", 0.8058, 0.6333, 0.9006], ["B", 0.358, 0.5808, 0.588], ["N", 0.1371, 0.2423, 0.8863], ["B", 0.2102, 0.0503, 0.7668], ["B", 0.4075, 0.6934, 0.4317], ["O", 0.7256, 0.4919, 0.5511], ["O", 0.552, 0.4843, 0.5947], ["O", 0.6787, 0.6923, 0.3892], ["B", 0.6965, 0.0684, 0.4223], ["B", 0.7716, 0.2911, 0.3878], ["B", 0.4626, 0.5602, 0.774], ["O", 0.6469, 0.2511, 0.6892], ["O", 0.9391, 0.0983, 0.4974], ["O", 0.5368, 0.7284, 0.4419], ["B", 0.9336, 0.5611, 0.6518], ["B", 0.1096, 0.5548, 0.6979], ["N", 0.225, 0.5368, 0.6895], ["N", 0.3174, 0.2032, 0.864], ["O", 0.6291, 0.331, 0.6126], ["B", 0.6938, 0.3383, 0.6517], ["O", 0.2517, 0.9472, 0.8994], ["B", 0.2966, 0.5682, 0.6478], ["B", 0.8393, 0.5814, 0.5717], ["N", 0.0707, 0.6298, 0.6676], ["B", 0.7101, 0.9867, 0.2866], ["O", 0.5217, 0.289, 0.821], ["B", 0.2524, 0.7722, 0.8067], ["O", 0.6879, 0.968, 0.3328], ["B", 0.0252, 0.3541, 0.4686], ["O", 0.4077, 0.5497, 0.8183], ["B", 0.3445, 0.9339, 0.8748], ["B", 0.451, 0.9216, 0.4298], ["O", 0.5798, 0.391, 0.2243], ["N", 0.8906, 0.6156, 0.6161], ["O", 0.7239, 0.7227, 0.4675], ["O", 0.3134, 0.8863, 0.8308], ["O", 0.6553, 0.236, 0.2172], ["B", 0.1366, 0.6159, 0.2521], ["O", 0.211, 0.6501, 0.8275], ["O", 0.6255, 0.8993, 0.2549], ["B", 0.512, 0.7748, 0.2503], ["O", 0.163, 0.3312, 0.7355], ["O", 0.4729, 0.935, 0.3234], ["O", 0.176, 0.8276, 0.6132], ["B", 0.5499, 0.2569, 0.2236], ["N", 0.3948, 0.5346, 0.6285], ["B", 0.1742, 0.1485, 0.8751], ["B", 0.9394, 0.439, 0.7666], ["B", 0.6211, 0.6527, 0.3472], ["B", 0.1966, 0.4649, 0.4123], ["B", 0.3677, 0.9548, 0.3247], ["B", 0.3989, 0.5727, 0.3106], ["B", 0.0757, 0.189, 0.4963], ["N", 0.8274, 0.4362, 0.6692], ["O", 0.243, 0.9463, 0.2091], ["O", 0.25, 0.8558, 0.6873], ["O", 0.3799, 0.5704, 0.5428], ["O", 0.2147, 0.2271, 0.3329], ["B", 0.1553, 0.4226, 0.2782], ["B", 0.8506, 0.7602, 0.4737], ["O", 0.7408, 0.38, 0.846], ["B", 0.8747, 0.4476, 0.8498], ["N", 0.3742, 0.3577, 0.5109], ["O", 0.9823, 0.089, 0.3129], ["B", 0.0628, 0.2974, 0.876], ["O", 0.8092, 0.3565, 0.7521], ["B", 0.7163, 0.3845, 0.3249], ["O", 0.9371, 0.5307, 0.8871], ["B", 0.6243, 0.2682, 0.8328], ["O", 0.8189, 0.1066, 0.2718], ["B", 0.3261, 0.0325, 0.2417], ["O", 0.7305, 0.0469, 0.4649], ["O", 0.7034, 0.6941, 0.3102], ["B", 0.21, 0.2408, 0.7393], ["N", 0.6138, 0.6419, 0.871], ["B", 0.1206, 0.9034, 0.885], ["B", 0.9469, 0.1692, 0.289], ["O", 0.2395, 0.7731, 0.7607], ["O", 0.1684, 0.5165, 0.2463], ["O", 0.0149, 0.7691, 0.2135], ["B", 0.602, 0.0591, 0.8697], ["B", 0.5753, 0.9567, 0.353], ["B", 0.2243, 0.3476, 0.3438], ["N", 0.9694, 0.6896, 0.5732], ["N", 0.0782, 0.9975, 0.8721], ["O", 0.3317, 0.2737, 0.7182], ["O", 0.1803, 0.3594, 0.3853], ["O", 0.6846, 0.2792, 0.3541], ["O", 0.0619, 0.6187, 0.2875], ["O", 0.437, 0.0148, 0.4534], ["B", 0.1484, 0.8124, 0.2156], ["O", 0.3652, 0.7852, 0.4338], ["B", 0.1054, 0.5268, 0.8321], ["O", 0.0334, 0.3039, 0.2807], ["O", 0.4431, 0.6861, 0.2851], ["N", 0.5712, 0.973, 0.401], ["O", 0.2029, 0.9375, 0.4601], ["O", 0.5993, 0.6293, 0.7847], ["O", 0.3249, 0.1037, 0.791], ["O", 0.373, 0.1572, 0.4856], ["O", 0.8453, 0.4847, 0.3157], ["O", 0.1639, 0.1448, 0.5013], ["B", 0.4201, 0.4053, 0.7085], ["O", 0.9259, 0.252, 0.8755], ["N", 0.9696, 0.4645, 0.8141], ["B", 0.5477, 0.6135, 0.829], ["O", 0.8513, 0.4149, 0.4072], ["O", 0.6124, 0.3813, 0.302], ["N", 0.0732, 0.4524, 0.4327], ["B", 0.9806, 0.543, 0.3223], ["O", 0.5075, 0.4351, 0.6731], ["B", 0.2566, 0.459, 0.7216], ["B", 0.4852, 0.4839, 0.6334], ["B", 0.9378, 0.9506, 0.8604], ["B", 0.6232, 0.4597, 0.2643], ["H", 0.6335, 0.1433, 0.2162], ["H", 0.9937, 0.8402, 0.211], ["H", 0.3791, 0.6588, 0.2063], ["H", 0.7402, 0.6696, 0.2054], ["H", 0.2367, 0.4762, 0.8584], ["H", 0.3727, 0.2915, 0.8805], ["H", 0.4831, 0.9529, 0.9249], ["H", 0.5585, 0.5833, 0.8973]]}, "structure_after_r2scan": {"lattice_angstrom": [[11.46, 0.0, 0.0], [-5.73, 9.924, 0.0], [0.0, 0.0, 29.414]], "sites_fractional": [["Mo", 0.1151, 0.6334, 0.0539], ["Se", 0.7807, 0.2999, 0.9969], ["Se", 0.7813, 0.3001, 0.1103], ["Mo", 0.2809, 0.9664, 0.0537], ["Se", 0.9476, 0.6331, 0.9982], ["Se", 0.9478, 0.6328, 0.1104], ["Mo", 0.1146, 0.134, 0.0538], ["Se", 0.7815, 0.8011, 0.9975], ["Se", 0.7812, 0.8, 0.1106], ["Mo", 0.2809, 0.466, 0.0536], ["Se", 0.9477, 0.1333, 0.9972], ["Se", 0.9484, 0.1346, 0.1105], ["Mo", 0.4476, 0.7999, 0.0544], ["Se", 0.1145, 0.4667, 0.997], ["Se", 0.1145, 0.4665, 0.1102], ["Mo", 0.4474, 0.3003, 0.054], ["Se", 0.1141, 0.967, 0.9976], ["Se", 0.1142, 0.967, 0.1101], ["Mo", 0.6147, 0.6335, 0.0538], ["Se", 0.2812, 0.2998, 0.997], ["Se", 0.2809, 0.3001, 0.1106], ["Mo", 0.7818, 0.9673, 0.0543], ["Se", 0.4479, 0.6337, 0.9974], ["Se", 0.4474, 0.6322, 0.1103], ["Mo", 0.6148, 0.1338, 0.0537], ["Se", 0.2816, 0.7999, 0.9974], ["Se", 0.2809, 0.8002, 0.1106], ["Mo", 0.7806, 0.466, 0.0538], ["Se", 0.4473, 0.134, 0.9974], ["Se", 0.4478, 0.1331, 0.11], ["Mo", 0.9475, 0.8001, 0.054], ["Se", 0.614, 0.4664, 0.9973], ["Se", 0.6146, 0.4668, 0.1104], ["Mo", 0.9476, 0.3002, 0.0536], ["Se", 0.615, 0.9658, 0.9983], ["Se", 0.6148, 0.9675, 0.1107], ["O", 0.1491, 0.452, 0.847], ["B", 0.6665, 0.7257, 0.4331], ["B", 0.7494, 0.3447, 0.7145], ["O", 0.339, 0.5556, 0.4317], ["O", 0.0606, 0.5436, 0.3673], ["B", 0.6803, 0.6288, 0.2698], ["B", 0.3589, 0.0159, 0.4694], ["O", 0.7338, 0.0759, 0.892], ["B", 0.1035, 0.7634, 0.5734], ["B", 0.1585, 0.7436, 0.6551], ["B", 0.1401, 0.1481, 0.3234], ["B", 0.8602, 0.1205, 0.8748], ["O", 0.892, 0.027, 0.8613], ["B", 0.249, 0.0149, 0.3314], ["O", 0.1367, 0.29, 0.4775], ["N", 0.9941, 0.7803, 0.4793], ["N", 0.4974, 0.0081, 0.8953], ["B", 0.1294, 0.8421, 0.4926], ["O", 0.1595, 0.9039, 0.7387], ["O", 0.7031, 0.704, 0.2315], ["O", 0.9125, 0.2481, 0.4796], ["O", 0.497, 0.6233, 0.3458], ["B", 0.4009, 0.1804, 0.8092], ["B", 0.2298, 0.8369, 0.7307], ["O", 0.6417, 0.1514, 0.8344], ["O", 0.1722, 0.7531, 0.2267], ["O", 0.3191, 0.979, 0.3623], ["O", 0.2496, 0.5883, 0.6097], ["O", 0.1423, 0.0989, 0.7523], ["B", 0.0035, 0.4646, 0.4055], ["B", 0.9262, 0.6623, 0.8969], ["O", 0.4133, 0.1499, 0.219], ["N", 0.322, 0.0232, 0.29], ["B", 0.3701, 0.4231, 0.5342], ["O", 0.8083, 0.1812, 0.3975], ["O", 0.0441, 0.7802, 0.8985], ["B", 0.7682, 0.7222, 0.8696], ["O", 0.0282, 0.474, 0.7402], ["B", 0.6252, 0.4274, 0.5909], ["N", 0.2941, 0.4989, 0.3028], ["N", 0.3845, 0.4947, 0.737], ["O", 0.4571, 0.7998, 0.2063], ["B", 0.3203, 0.1917, 0.5051], ["O", 0.8695, 0.8196, 0.8439], ["O", 0.1481, 0.0402, 0.339], ["O", 0.1726, 0.8327, 0.5358], ["B", 0.8713, 0.1128, 0.477], ["O", 0.8009, 0.6524, 0.9001], ["B", 0.3373, 0.5491, 0.5922], ["N", 0.1695, 0.2562, 0.8672], ["B", 0.2128, 0.0296, 0.7564], ["B", 0.4273, 0.6894, 0.4337], ["O", 0.7155, 0.475, 0.5545], ["O", 0.561, 0.4969, 0.6012], ["O", 0.7001, 0.7149, 0.3894], ["B", 0.7173, 0.0595, 0.4163], ["B", 0.7897, 0.2875, 0.3885], ["B", 0.4621, 0.581, 0.7722], ["O", 0.6245, 0.2492, 0.6963], ["O", 0.9564, 0.067, 0.4899], ["O", 0.556, 0.7285, 0.4467], ["B", 0.9175, 0.5475, 0.655], ["B", 0.0937, 0.5345, 0.701], ["N", 0.211, 0.5198, 0.6933], ["N", 0.3357, 0.1931, 0.8481], ["O", 0.6109, 0.3233, 0.6178], ["B", 0.6718, 0.3339, 0.6581], ["O", 0.2633, 0.9546, 0.9006], ["B", 0.2826, 0.55, 0.6517], ["B", 0.8342, 0.5621, 0.5732], ["N", 0.0555, 0.6082, 0.6703], ["B", 0.739, 0.0218, 0.2787], ["O", 0.5377, 0.27, 0.8043], ["B", 0.2654, 0.7871, 0.8111], ["O", 0.7118, 0.9966, 0.3243], ["B", 0.0432, 0.3283, 0.4655], ["O", 0.4173, 0.6008, 0.8154], ["B", 0.3648, 0.9556, 0.8768], ["B", 0.4739, 0.9179, 0.424], ["O", 0.5696, 0.3816, 0.231], ["N", 0.8848, 0.6043, 0.6174], ["O", 0.754, 0.7376, 0.4673], ["O", 0.3421, 0.9035, 0.8331], ["O", 0.6485, 0.2278, 0.2278], ["B", 0.1413, 0.6496, 0.2558], ["O", 0.1923, 0.669, 0.8349], ["O", 0.6513, 0.9415, 0.246], ["B", 0.5292, 0.8217, 0.2451], ["O", 0.1531, 0.3092, 0.7352], ["O", 0.4948, 0.9641, 0.3173], ["O", 0.1686, 0.8037, 0.6146], ["B", 0.5426, 0.2497, 0.227], ["N", 0.3878, 0.5243, 0.634], ["B", 0.1951, 0.151, 0.8608], ["B", 0.926, 0.4332, 0.7706], ["B", 0.6352, 0.6801, 0.3484], ["B", 0.2184, 0.468, 0.4138], ["B", 0.3932, 0.9885, 0.3229], ["B", 0.4232, 0.6213, 0.3077], ["B", 0.0932, 0.1582, 0.4906], ["N", 0.8061, 0.4311, 0.6751], ["O", 0.1946, 0.9688, 0.2193], ["O", 0.2554, 0.8184, 0.687], ["O", 0.3529, 0.5236, 0.5478], ["O", 0.2532, 0.2728, 0.3215], ["B", 0.1808, 0.4645, 0.2734], ["B", 0.8777, 0.7616, 0.4717], ["O", 0.7328, 0.3854, 0.8489], ["B", 0.8674, 0.4614, 0.8522], ["N", 0.3834, 0.3235, 0.5231], ["O", 0.0182, 0.1272, 0.309], ["B", 0.0838, 0.3013, 0.8634], ["O", 0.7937, 0.3518, 0.7577], ["B", 0.7349, 0.3895, 0.328], ["O", 0.9297, 0.5457, 0.889], ["B", 0.6389, 0.2684, 0.8276], ["O", 0.8545, 0.1379, 0.2657], ["B", 0.3126, 0.0471, 0.2424], ["O", 0.7508, 0.0246, 0.4569], ["O", 0.7089, 0.6986, 0.3101], ["B", 0.2072, 0.2251, 0.7355], ["N", 0.6279, 0.6845, 0.8652], ["B", 0.1323, 0.9117, 0.887], ["B", 0.9813, 0.2044, 0.2838], ["O", 0.2647, 0.7797, 0.7647], ["O", 0.1829, 0.5601, 0.2444], ["O", 0.9776, 0.7699, 0.22], ["B", 0.6259, 0.0792, 0.8735], ["B", 0.5963, 0.9749, 0.3454], ["B", 0.2588, 0.3894, 0.3355], ["N", 0.9708, 0.654, 0.5718], ["N", 0.0954, 0.0022, 0.8655], ["O", 0.3318, 0.2723, 0.7145], ["O", 0.2139, 0.391, 0.3777], ["O", 0.7032, 0.2803, 0.3553], ["O", 0.0822, 0.6435, 0.2965], ["O", 0.4659, 0.0096, 0.4508], ["B", 0.1137, 0.8321, 0.2228], ["O", 0.3868, 0.7814, 0.4269], ["B", 0.0998, 0.5383, 0.8321], ["O", 0.0645, 0.3396, 0.275], ["O", 0.4792, 0.7306, 0.2803], ["N", 0.5915, 0.9715, 0.3939], ["O", 0.2314, 0.9148, 0.4623], ["O", 0.6006, 0.649, 0.7799], ["O", 0.3365, 0.0877, 0.7755], ["O", 0.3939, 0.1338, 0.4918], ["O", 0.8647, 0.4885, 0.3193], ["O", 0.1802, 0.1157, 0.5008], ["B", 0.4207, 0.4068, 0.712], ["O", 0.9489, 0.2563, 0.8708], ["N", 0.9609, 0.4738, 0.8168], ["B", 0.5577, 0.6554, 0.8241], ["O", 0.8668, 0.4069, 0.4108], ["O", 0.6311, 0.3918, 0.3069], ["N", 0.0884, 0.4375, 0.4339], ["B", 0.9991, 0.5551, 0.3287], ["O", 0.5226, 0.4548, 0.6806], ["B", 0.2426, 0.4416, 0.7251], ["B", 0.4921, 0.4919, 0.6399], ["B", 0.9533, 0.9525, 0.8568], ["B", 0.6242, 0.4583, 0.2688], ["H", 0.6255, 0.1355, 0.2224], ["H", 0.9401, 0.8285, 0.2185], ["H", 0.3705, 0.7184, 0.2076], ["H", 0.688, 0.653, 0.2039], ["H", 0.2481, 0.4934, 0.8445], ["H", 0.3962, 0.2828, 0.8635], ["H", 0.5011, 0.9916, 0.9289], ["H", 0.5702, 0.6411, 0.8931]]}, "definitions": "The barrier for holes is the channel's valence edge less the insulator's, and that for electrons is the insulator's conduction edge less the channel's. By our own rule, the glass's valence edge passes over one filled level for every 20 anions, which in oxides usually puts it 0.2 to 0.7 eV under the highest, and with nitrogen can put it further. Its conduction edge passes over up to as many empty levels that are spread over fewer than ten atoms.", "run_times": ["r²SCAN and HSE06 on the channel in our DFT code, 2 runs (3 to 12 atoms): 10 to 58 s each on 16 vCPUs (AMD EPYC).", "melt, quench and vibrations of the glass with PET-MAD, 6 runs (137 atoms): 1,628 to 3,449 s each on 4 vCPUs (AMD EPYC, Intel Xeon).", "r²SCAN relaxation of the glass in our DFT code, 6 runs (137 atoms): 357 to 791 s each on 16 vCPUs (AMD EPYC, Intel Xeon).", "levels of the glass in our DFT code, once with HSE06 and twice with dielectric-dependent PBE0, 6 runs (137 atoms): 206 to 301 s each on 16 vCPUs (AMD EPYC).", "melt and quench of the film with PET-MAD, 16 runs (170 atoms): 2,036 to 6,498 s each on 4 vCPUs (AMD EPYC, Intel Xeon).", "relaxation of the sheet on the film with PET-MAD and D3, 16 runs (206 atoms): 356 to 1,137 s each on 4 vCPUs (AMD EPYC, Intel Xeon).", "r²SCAN+rVV10 relaxation of the stack in our DFT code, 16 runs (206 atoms): 74 to 151 s each on 16 vCPUs (AMD EPYC, Intel Xeon)."]}